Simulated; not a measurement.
{"material": "amorphous In₃₈Al₂₉Sn₁₇Ga₁₆ oxide", "nominal_atomic_percent": {"Al": 11.22, "Ga": 6.19, "In": 14.7, "O": 61.32, "Sn": 6.58}, "how_its_cells_were_made": "The learned potential PET-MAD-S 1.6 cooled 6 melts of about 100 atoms (starting temperature 3200 to 3800 K) at 70 to 83 K/ps, with its pressure corrected to DFT's, to 45% of their starting temperature, and then to 300 K in a few ps. VASP, in r²SCAN+rVV10 without spin, then relaxed each glass's atoms and volume at 0 K. Springs kept the hot anions from pairing. So fast a quench leaves more disorder than a real glass has, and the composition may really crystallise or unmix.", "cell": "Number 4 of 6. One cell's values scatter about the glass's.", "atoms_in_the_cell": {"Al": 11, "Ga": 6, "In": 15, "O": 60, "Sn": 6}, "structure": {"method": "A learned potential's quench, last relaxed in r²SCAN+rVV10 by our DFT code.", "cubic_cell_side_angstrom": 10.611, "positions_angstrom": {"Al": [[6.25, 1.4, 2.11], [4.5, 3.77, 3.34], [7.73, 4.94, 5.73], [7.65, 4.01, 8.07], [5.33, 6.56, 5.05], [5.27, 0.44, 10.34], [1.86, 4.58, 2.18], [9.7, 2.06, 5.8], [10.17, 4.1, 0.09], [6.86, 1.78, 4.65], [5.06, 9.3, 3.11]], "Ga": [[4.05, 0.63, 5.32], [7.69, 9.13, 10.26], [7.79, 6.11, 10.36], [2.85, 1.77, 1.16], [8.43, 1.59, 9.94], [3.86, 10.59, 8.12]], "In": [[5.7, 7.45, 7.9], [9.23, 3.3, 3.17], [2.64, 7.95, 6.62], [5.14, 6.22, 1.85], [2.91, 5.02, 9.65], [0.11, 10.58, 0.36], [8.86, 6.39, 2.65], [7.39, 8.6, 5.54], [10.52, 8.21, 5.18], [8.47, 10.14, 3.09], [4.41, 3.37, 6.95], [5.66, 3.34, 10.43], [7.1, 0.59, 7.32], [1.68, 10.52, 3.73], [2.07, 7.6, 2.53]], "O": [[3.55, 3.76, 5.01], [2.82, 3.08, 2.57], [10.29, 8.81, 9.69], [8.89, 4.94, 7.16], [1.41, 6.41, 8.86], [8.63, 8.05, 3.92], [6.87, 6.55, 5.99], [8.82, 9.82, 1.03], [3.53, 10.44, 10.02], [2.32, 1.32, 5.07], [3.86, 8.35, 8.49], [10.51, 2.0, 4.2], [5.5, 1.64, 5.97], [4.26, 6.64, 6.44], [3.03, 5.81, 2.47], [7.27, 4.5, 9.71], [5.34, 5.33, 3.84], [1.61, 0.51, 1.68], [9.39, 0.71, 6.8], [1.98, 8.25, 0.52], [9.83, 2.17, 0.34], [0.6, 0.63, 9.0], [6.83, 1.58, 0.33], [0.72, 4.44, 3.5], [6.43, 4.2, 6.8], [0.88, 6.46, 6.09], [8.14, 2.82, 5.39], [0.4, 3.17, 6.41], [7.34, 7.53, 9.3], [3.88, 10.47, 3.64], [1.2, 4.86, 0.57], [5.86, 9.4, 10.53], [5.59, 2.35, 3.5], [9.58, 5.83, 10.04], [4.66, 1.42, 1.11], [5.58, 8.12, 4.27], [7.86, 2.33, 8.37], [1.98, 8.4, 4.38], [9.14, 8.47, 6.75], [10.6, 3.7, 8.97], [3.79, 9.84, 6.45], [1.08, 9.29, 6.78], [10.4, 9.87, 3.8], [5.1, 4.14, 1.58], [4.63, 4.1, 8.89], [0.05, 7.16, 1.86], [8.34, 10.48, 9.11], [4.34, 6.46, 10.44], [2.5, 2.74, 10.26], [8.48, 5.05, 4.16], [6.4, 9.25, 7.22], [2.27, 4.2, 7.75], [5.44, 0.92, 8.67], [4.24, 8.26, 1.92], [7.19, 6.7, 1.39], [3.1, 1.64, 7.59], [7.88, 1.69, 2.94], [6.37, 10.27, 2.49], [9.16, 4.49, 1.52], [7.4, 0.1, 5.01]], "Sn": [[1.63, 3.14, 4.72], [1.51, 2.37, 8.52], [0.36, 5.12, 7.47], [10.13, 9.81, 7.88], [3.9, 8.47, 10.48], [0.43, 7.12, 10.46]]}}, "density": {"method": "The volume that VASP's r²SCAN+rVV10 gave after the learned potential's quench.", "known_error": "It was 4% from the measured density (root mean square) in 45 oxide glasses and dense films.", "g_per_cm3": 5.71}, "thermal_conductivity": {"method": "Calculated by the harmonic theory of Allen and Feldman, in r²SCAN+rVV10 without spin, by our plane-wave PAW DFT code. That relaxed the cell's atoms again at its volume, to 0.003 eV/Å, and found its force constants by perturbation theory, at 500 eV and Γ. They were interpolated to 4×4×4 wavevectors, with the long-ranged forces of the Born charges. A mode's diffusivity sums its couplings to the others by the heat flux, and we gave that sum's delta function a Gaussian's standard deviation of 1.2 meV, which is four spacings of the lower half of the modes. The modes have Bose–Einstein statistics, and the structure is frozen at every temperature. Anharmonicity, the long free paths of sound waves, any electrons' heat and a film's interfaces are left out.", "known_error": "It usually reads low, and it failed its check on films. For about 55 bulk oxide glasses at room temperature, it gave a median 0.8 of the measured value, and 0.65 to 1.1 for eight in ten. About a quarter of those were measured as diffusivities, which we multiplied by our own heat capacities. For 19 oxide and nitride films the median was 0.8 too, but that range was 0.5 to 1.6, and it predicted the changes between one laboratory's films no better than assuming none. In–Zn and In–Ga–Zn oxides read 0.45 to 0.75, and no oxide of Hf or Zr could be checked. Other temperatures are nearly unchecked, and the cold values can be much lower still, as Si₃N₄'s was at 100 K.", "at_300_k_w_per_m_k": 0.812, "along_x_y_and_z_at_300_k_w_per_m_k": [0.815, 0.76, 0.86], "by_temperature_w_per_m_k": {"100 K": 0.422, "150 K": 0.574, "200 K": 0.682, "250 K": 0.758, "300 K": 0.812, "400 K": 0.879, "500 K": 0.916, "600 K": 0.939}}, "dielectric_response": {"method": "Perturbation theory in r²SCAN+rVV10 by our DFT code, on a shifted 2×2×2 mesh, with the ions' part from the harmonic modes at Γ. One soft mode can dominate that part in a cell.", "known_error": "These weren't themselves checked against measurements. In 356 oxide cells both constants were a median 2% above those of a method in VASP, whose static constant erred by about 25% against measured oxides. That one was 1.6 to 1.8 times too high for five of nine films with much La or Zr, and only 0.4 to 0.6 of the four highest measured constants, those of Nb₂O₅, SrTa₂O₆, LaLuO₃ and a bismuth borate.", "electronic_dielectric_constant": 3.88, "static_dielectric_constant": 15.3, "mean_born_charges_e": {"Al": 2.83, "Ga": 2.93, "In": 3.27, "O": -2.03, "Sn": 3.95}}, "run_times": ["r²SCAN+rVV10 relaxation, perturbation theory with a field and Allen–Feldman sums in our DFT code (98 atoms): 512 s on 16 vCPUs (AMD EPYC)."]}